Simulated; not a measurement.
{"material": "amorphous Ta₅₈Pb₄₂ oxide", "family": "optical oxide films and glasses", "design": {"base": "Ta", "second": "Pb", "second_percent": 42, "third": null, "third_percent": 0, "fourth": null, "fourth_percent": 0}, "nominal_atomic_percent": {"O": 65.16, "Pb": 14.63, "Ta": 20.21}, "method": "The learned potential PET-MAD-S 1.6 cooled 6 melts of about 99 atoms (starting temperature 4300 to 4400 K) at 94 to 98 K/ps, with its pressure corrected to DFT's, to 45% of their starting temperature, and then to 300 K in a few ps. r²SCAN+rVV10 then relaxed each glass's atoms and volume at 0 K. Springs kept the hot anions from pairing. So fast a quench leaves more disorder than a real glass has, and the composition may really crystallise or unmix. VASP then calculated the cells in r²SCAN+rVV10 at one k-point, without spin. A learned potential proposes how the ions follow a strain or a field, and directions in which it slides are pinned. That can leave one cell's modulus a fifth too high. The moduli are Voigt's averages, an upper bound. Neighbours are counted within 1.32 times the cation's usual distance to its three nearest anions, and their means are over the cations. The mean bond length averages each kind of bond's median. The formation energy is from the elements' crystals and molecules, with no correction. The electrons' responses are plain r²SCAN's. The spectrum is of independent electrons on a finer mesh, with the empty bands raised by HSE06's shift. Tauc's line is fitted where α is 30,000 to 200,000 per cm, and no gap is given where it ends well below the cells' lowest transitions. The index is at 633 nm, from ε∞ in a finite field, with that spectrum's dispersion.", "check_against_measurements": {"summary": "Against measurements on dense films and bulk glasses of oxides and oxynitrides, this method's mean error, and its root-mean-square error in a change, were: density 1% low and 5% (45 cases); Young's modulus 18% low and 21% (29 cases); index 1% high and 3% (34 cases); dielectric constant κ 3% low and 37% (76 cases); Tauc gap 13% low and 23% (31 cases, and 1 with no value). Over amorphous materials of all sorts, they were 1% high and 2% for 50 bond lengths, and 1% high and 13% for 53 coordination numbers. No formation energy or thermal conductivity was compared.", "properties": {"density": {"bar": "met", "least_change_taken_as_resolved": "12%"}, "Young's modulus": {"bar": "missed, with an error in a change of 21% (23% among films), against a bar of 11% and 64% for predicting no change", "least_change_taken_as_resolved": "26%"}, "refractive index": {"bar": "missed, with an error in a change of 4.1% among films, against a bar of 3.5% and 19% for predicting no change", "least_change_taken_as_resolved": "7%"}, "dielectric constant κ": {"bar": "missed, with an error in a change of 37% (45% among films), against a bar of 15% and 90% for predicting no change", "least_change_taken_as_resolved": "57%"}, "Tauc gap": {"bar": "missed, with an error in a change of 23%, against a bar of 9% and 39% for predicting no change", "least_change_taken_as_resolved": "26%"}, "mean bond length": {"bar": "missed, with an error in a change of 2.7% among films, against a bar of 2% and 22% for predicting no change", "least_change_taken_as_resolved": "4%"}, "mean coordination number": {"bar": "missed, with an error in a change of 13% (15% among films), against a bar of 10% and 69% for predicting no change", "least_change_taken_as_resolved": "17%"}}}, "density_g_per_cm3": {"mean": 8.109, "standard_error": 0.144, "cells": 6}, "youngs_modulus_gpa": {"mean": 52.932, "standard_error": 2.74, "cells": 6}, "refractive_index": {"mean": 2.224, "standard_error": 0.023, "cells": 4}, "static_dielectric_constant": {"mean": 23.349, "standard_error": 1.301, "cells": 4}, "tauc_gap_ev": {"mean": 4.096, "standard_error": 0.043, "cells": 4}, "mean_coordination": {"mean": 5.7, "standard_error": 0.099, "cells": 6}, "mean_bond_length_angstrom": {"mean": 2.206, "standard_error": 0.016, "cells": 6}, "formation_energy_ev_per_atom": {"mean": -2.554, "standard_error": 0.01, "cells": 6}, "neighbours": {"O": {"Pb": {"number": 1.305, "median_distance_angstrom": 2.524}, "Ta": {"number": 1.744, "median_distance_angstrom": 1.968}}, "Pb": {"O": {"number": 5.805, "median_distance_angstrom": 2.524}}, "Ta": {"O": {"number": 5.625, "median_distance_angstrom": 1.968}}}, "spectrum": {"note": "Near and below the gap it includes the defect states that so fast a quench leaves.", "photon_energy_ev": [3.1, 3.6, 4.1, 4.6, 5.1, 5.6, 6.1, 6.6, 7.1], "epsilon_2": [0.0, 0.0, 0.054, 0.626, 2.17, 4.036, 5.81, 6.694, 6.534]}, "notes_on_the_results": {"remarks": ["HSE06's highest filled and lowest empty levels at Γ, which may be a defect's, lie 4.23, 4.08, 4.17, 4.03 eV apart in the cells. It puts the six levels on each side of the gap 0.81 eV further apart, on average, than r²SCAN does.", "Tauc's line is fitted to the cells' mean r²SCAN spectrum of independent electrons, raised by that much, where α is 30,000 to 200,000 cm⁻¹. α first reaches 10,000 cm⁻¹ at 4.25 eV and 100,000 cm⁻¹ at 4.80 eV.", "The cells' own indices are 2.230, 2.159, 2.237, 2.267, and those cells' mean density is 8.269 g/cm³."]}, "run_times": ["melt and quench on the learned potential PET-MAD-S 1.6, 6 runs (98 to 100 atoms): 4,216 to 4,861 s each on 4 vCPUs (Intel Xeon).", "r²SCAN+rVV10 relaxation in VASP, 6 runs (98 to 100 atoms): 735 to 2,978 s each on 16 vCPUs (AMD EPYC, Intel Xeon).", "r²SCAN response to a field in VASP, 4 runs (98 to 100 atoms): 1,549 to 3,032 s each on 16 vCPUs (AMD EPYC, Intel Xeon).", "r²SCAN response to a field in VASP (again, by damped steps, as the Born charges had missed their sum rule), 3 runs (98 to 100 atoms): 2,818 to 3,633 s each on 16 vCPUs (AMD EPYC, Intel Xeon).", "r²SCAN+rVV10 force constants in VASP, 4 runs (98 to 100 atoms): 520 to 1,569 s each on 16 vCPUs (AMD EPYC, Intel Xeon).", "r²SCAN+rVV10 elastic constants in VASP, 6 runs (98 to 100 atoms): 946 to 1,973 s each on 16 vCPUs (AMD EPYC, Intel Xeon).", "HSE06 levels in VASP, 4 runs (98 to 100 atoms): 266 to 353 s each on 16 vCPUs (AMD EPYC, Intel Xeon).", "r²SCAN optical spectrum in VASP, 4 runs (98 to 100 atoms): 667 to 1,226 s each on 16 vCPUs (AMD EPYC, Intel Xeon).", "r²SCAN response to a field in VASP (again, by damped steps, as the Born charges had missed their sum rule), with no result: 3,045 s on 16 vCPUs (Intel Xeon)."]}